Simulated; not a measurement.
{"formula": "C10H12Br2O2", "space_group": "P-1", "property": "Bader charges", "method": {"name": "r²SCAN+rVV10, with Bader's analysis of the density", "program": "our DFT code", "known_error": "In our tests on over 100 crystals, our DFT code's and VASP's mean charges of an element differed by 0.01 e in the median, and by about 0.3 e at most, in perchlorates, where our DFT code's match a calculation with all the electrons."}, "notes": ["Sites are numbered by element in the order of the structure's list, and are given only where an element's atoms differ by 0.05 e or more.", "A Bader charge is not an oxidation state: in a salt it's usually smaller, and in an alloy it also counts how the atoms share the space.", "Our own script averages the atoms' charges, and gives any maximum of the density on a bond between two like atoms of a non-metal or metalloid to those atoms.", "The remaining notes are on the crystal's structure and ground state.", "In a crystal of molecules, the gap in r²SCAN+rVV10 was typically 35 to 45% narrower than by G₀W₀ in our tests."], "values": {"mean_charges_e": {"C": 0.19, "H": 0.07, "O": -1.17, "Br": -0.2}, "charges_of_unlike_sites_e": {"C1": -0.02, "C2": 0.44, "C3": -0.02, "C4": 0.03, "C5": -0.03, "C6": 0.5, "C7": -0.01, "C8": 0.45, "C9": 0.53, "C10": 0.02, "H1": 0.04, "H2": 0.08, "H3": 0.09, "H4": 0.09, "H5": 0.06, "H6": 0.1, "H7": 0.04, "H8": 0.06, "H9": 0.08, "H10": 0.04, "H11": 0.1, "H12": 0.05}, "mean_basin_volumes_Å3": {"C": 9.1, "H": 6.0, "O": 13.3, "Br": 37.3}}, "structure": {"cell": {"a": 4.324, "b": 7.615, "c": 16.263, "alpha": 93.35, "beta": 94.62, "gamma": 97.03}, "sites": [["C", "2i", 0.0236, 0.3126, 0.1955], ["C", "2i", 0.0364, 0.7263, 0.4445], ["C", "2i", 0.228, 0.2819, 0.7184], ["C", "2i", 0.2836, 0.45, 0.227], ["C", "2i", 0.3101, 0.332, 0.3685], ["C", "2i", 0.3265, 0.4101, 0.6655], ["C", "2i", 0.3697, 0.2872, 0.7985], ["C", "2i", 0.3657, 0.6804, 0.0382], ["C", "2i", 0.3899, 0.5792, 0.1738], ["C", "2i", 0.4245, 0.4563, 0.3082], ["H", "2i", 0.0626, 0.1481, 0.5533], ["H", "2i", 0.0374, 0.1781, 0.699], ["H", "2i", 0.0899, 0.7601, 0.7576], ["H", "2i", 0.0601, 0.2905, 0.3608], ["H", "2i", 0.1139, 0.6948, 0.5064], ["H", "2i", 0.149, 0.637, 0.8459], ["H", "2i", 0.2344, 0.7374, 0.4066], ["H", "2i", 0.2273, 0.64, 0.98], ["H", "2i", 0.2875, 0.1859, 0.8384], ["H", "2i", 0.3386, 0.8178, 0.0565], ["H", "2i", 0.3841, 0.3807, 0.4319], ["H", "2i", 0.3876, 0.3305, 0.9682], ["O", "2i", 0.1951, 0.4167, 0.5868], ["O", "2i", 0.2439, 0.5626, 0.0962], ["Br", "2i", 0.1732, 0.1213, 0.1244], ["Br", "2i", 0.4842, 0.0988, 0.3575]], "relaxed_in": "r²SCAN+rVV10", "starting_structure": "a measured one from the Crystallography Open Database"}, "ground_state": {"method": "r²SCAN+rVV10", "program": "our DFT code", "energy_above_hull_meV_per_atom": 207, "magnetic_order": "none"}, "run_times": {"this_property": ["Our DFT code, r²SCAN+rVV10 single point with Bader charges (52 atoms, 80 k-points): 47 s on 16 vCPUs (AMD EPYC)."]}}